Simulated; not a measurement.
{"formula": "CuNiAuO4", "space_group": "Imma", "property": "orbital make-up of the electronic states", "method": {"name": "r²SCAN+U (U = 3 eV on Cu and 2.4 eV on Ni), with Löwdin's projections of the states", "program": "our DFT code", "known_error": "In our tests on eleven compounds of Cr to Ni, VASP's U, which acts on other orbitals than our DFT code's, gave the d states 1 to 9 points more of the valence edge, in one made the lowest empty state another band's, and moved the d states' centre up by up to 0.4 eV and the anion's p down by up to 0.6 in the five where those were compared, while another choice of orbitals often changes a share by 10 to 60% of itself."}, "notes": ["Our DFT code projects the states on free atoms' orbitals, made orthogonal by Löwdin's method, and our own script averages over energy, so counts and shares are approximate.", "A shell's centre is the mean energy of the middle 80% of its filled states, over all its element's atoms, and its marks are the means around their 10% and 90% points. Its count includes its share of the bonds, so a formally empty shell has one too.", "What a shell has below the lowest energy that is counted, as in the 2s bands of N, O and F, is left out, so its count can be short.", "Energies are from the Fermi level, and states are counted down to −12 eV. A shell may have gaps between its marks, so its centre is a mean and needn't be a level. Weight in a distant band can pull a mark far out, and the centre too.", "The U lowers the filled states of the shell that it acts on and raises the empty ones, so these figures depend on its size.", "Densities of states are of both spins, and are converged to about 5%, except beside narrow peaks and in dips. Those at the Fermi level are averaged over about 0.1 eV, so beside a steep edge they take in its tail.", "The rest of the states lies in shells that aren't named, such as most elements' outer s, or in no orbital, as between the atoms. Most metals' empty p shells aren't projected on, so their neighbours' counts and shares take in part of that weight.", "These states are calculated without spin–orbit coupling, which would split Au 5d.", "The remaining notes are on the crystal's structure and ground state.", "r²SCAN+U can choose the wrong magnetic order, or give one to a crystal that really has none."], "caution": "The crystal's structure or ground state is in some doubt; see the notes after the results.", "values": {"filled_shells": {"Cu 3d": {"electrons_per_atom": 9.6, "centre_eV": -1.85, "lower_mark_eV": -4.1, "upper_mark_eV": -0.7}, "Ni 3d": {"electrons_per_atom": 8.2, "centre_eV": -3.2, "lower_mark_eV": -5.9, "upper_mark_eV": -1.5}, "Au 5d": {"electrons_per_atom": 8.4, "centre_eV": -6.07, "lower_mark_eV": -8.1, "upper_mark_eV": -2.7}, "O 2p": {"electrons_per_atom": 5.0, "centre_eV": -4.32, "lower_mark_eV": -7.5, "upper_mark_eV": -1.2}}, "states_at_the_fermi_level_per_eV_per_atom": 0.36, "mean_states_per_eV_per_atom_in_ranges_from_the_fermi_level": {"−1.5 to 0 eV": 0.74, "−0.3 to 0 eV": 0.33, "0 to 0.3 eV": 0.32, "0 to 1.5 eV": 0.38}, "shares_at_the_fermi_level_percent": {"O 2p": 53, "Au 5d": 18, "Cu 3d": 17, "Ni 3d": 8, "the rest": 4}, "states_at_the_fermi_level_per_eV_per_atom_of_its_element": {"Cu 3d": 0.43, "Ni 3d": 0.21, "Au 5d": 0.45, "O 2p": 0.33}}, "structure": {"cell": {"a": 5.879, "b": 6.249, "c": 8.559}, "sites": [["Cu", "4e", 0, 0.25, 0.6459], ["Ni", "4c", 0.25, 0.25, 0.25], ["Au", "4a", 0, 0, 0], ["O", "8h", 0, 0.0269, 0.2354], ["O", "8i", 0.2316, 0.25, 0.0018]], "relaxed_in": "r²SCAN+U (U = 3 eV on Cu and 2.4 eV on Ni)", "starting_structure": "a calculated one from the Alexandria database"}, "ground_state": {"method": "r²SCAN+U", "program": "our DFT code", "energy_above_hull_meV_per_atom": 151, "magnetic_order": "ferromagnetic", "kind_of_order_is_decided_in_this_method": false}, "notes_on_the_results": {"notes": ["Within 1.5 eV of the Fermi level the density of states, per eV and atom and averaged over about 0.1 eV, is highest (1.22) at −1.00 eV. Within 1.5 eV of the Fermi level it is lowest (0.18) at the upper end of that range.", "The remaining notes are on the crystal's structure and ground state.", "The magnetic order is undecided, since the lowest states are too close to rank with confidence.", "The electrons with a U may settle in several states, and this is the lowest that a search found in this cell.", "The crystal comes out as a metal with its U, which suits insulators: a U favours moments, and an order of charges or orbitals that would open a gap can be missed."]}, "run_times": {"this_property": ["Our DFT code, r²SCAN+U single point with density of states (14 atoms, 8×8×8 k-mesh, 14×14×14 k-mesh for the density of states, spin-polarised): 91 s on 16 vCPUs (AMD EPYC)."]}}